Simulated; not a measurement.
{"material": "CrGe on InAlAs₂(110)", "family": "semiconductors under one contact", "design": {"semiconductor": "InAlAs2", "face": "(110)", "contact": "CrGe"}, "method": "Our DFT code. The contact is strained by up to 7% to fit the semiconductor's face, in up to eight orientations. For each, the learned potential PET-MAD searches where the two crystals end and how their outer atoms lie. Cells are ranked by its interface energy plus its energy for straining 1 nm of the contact. The lowest four, of those within 0.4 J/m² of the lowest, are relaxed in r²SCAN with PAW at 480 eV. Each alternates semiconductor and contact, with no vacuum and two interfaces, which are searched separately. Unless the face is polar, its barrier is the mean of the two. The electrostatic potential in the semiconductor's middle places the bulk's HSE06 band edges against r²SCAN's Fermi level, and the result is the mean over the cells. A cell's k-mesh is shifted to leave out the zone's centre and its other high-symmetry points, so that r²SCAN's narrow gap holds the Fermi level back less. VASP supplied the edges' small steps from the k-mesh to the true extrema, and the valence edge's rise by spin–orbit coupling.", "check_against_measurements": {"summary": "The calculated electron barriers were compared with 84 published values, for cleanly laid metals and a few silicides on 16 semiconductors, and their difference between two semiconductors under one contact was 0.42 eV off (root mean square), or 0.38 eV without two partly finished cases. Diamond, SiC, GaN and ZnO were then set aside, as their barriers had been 0.6 to 1.2 eV off in separate checks of changing the contact, and on the other eleven it was 0.30 eV off, against 0.58 eV for predicting none, with barriers that were 0.16 eV too low on average, and nearly 0.4 eV on ZnS, ZnTe and CdTe. The difference between two contacts on one III–V crystal was worse than predicting none, and so was that between two nitrides or other such compounds on Si or Ge. On Ge, counting a later comparison, six of the seven contacts that were calculated under 0.35 eV measure 0.49 to 0.60. The ordered alloys, InAs, GaSb, AlSb, AlP, BP, BAs, BeTe, CdSe, the polar faces of CdS, compound contacts on any of these but Si and Ge, hole barriers, interface energies and the effect of changing the face are unchecked.", "properties": {"electron barrier": {"bar": "missed, with an error in a change of 0.42 eV, against a bar of 0.40 and 1.50 for predicting no change, once two partly finished cases are counted", "least_change_taken_as_resolved": "0.45 eV"}}, "failed": {"a barrier's change between two contacts on one III–V crystal": "an error in a change of 0.22 eV, against a bar of 0.40 and 0.17 for predicting no change", "a barrier's change between two nitrides or other such compounds on Si or Ge": "an error in a change of 0.36 eV, against a bar of 0.40 and 0.26 for predicting no change"}}, "no_result": "2 of its 2 cells gave no result, as their electrons didn't reach self-consistency, their distances or energies were impossible, or their runs were lost.", "run_times": ["structure search with the learned potential PET-MAD, 3 runs (145 to 213 atoms): 879 to 1,339 s each on 16 vCPUs (AMD EPYC)."]}